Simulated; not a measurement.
{"material": "amorphous HfAl₂O₅", "defect": "As in place of Hf", "method": "These results are calculated by density functional theory, in the hybrid HSE06 unless a key names another functional. The film is modelled by 6 periodic cells, with no surface, which were chosen from 8 for a low energy and a wide gap. First the learned potential PET-MAD-S 1.6 quenched them from the melt at about 70 K/ps, with springs to keep hot anions from pairing. r²SCAN then aged each by keeping whichever of over 100 local disturbances lowered it, and r²SCAN+rVV10 relaxed it to zero stress. Plain r²SCAN then relaxed its atoms once more. Each site is a random Hf atom of a cell. The film only relaxes about the defect, and isn't melted or annealed with it, so an impurity that was there during growth may be bonded otherwise. Our plane-wave PAW DFT code relaxed each charge at fixed volume and spin, first in r²SCAN (500 eV) from distorted starts and from the neighbouring charges' structures, and then in HSE06 (450 eV) from the best of those, at the k-point (¼, ¼, ¼), with Γ too for the band edges. Spin–orbit coupling and zero-point motion are left out. Charged cells have Kumagai and Oba's correction, and vertical levels that of Gake et al., both in our own code, with the film's dielectric constants from perturbation theory in r²SCAN, at Γ in one to three of its cells.", "known_error": "In our tests, mostly on vacancies, H and main-group guests in oxides and nitrides, a site's thermodynamic level in HSE06 moved by 0.05 eV in VASP at the same structures (root mean square), by 0.2 in a cell four times as large, and by 0.2 with 60% more starts, which moved a mean of six sites by 0.1. Most hardly moved, and a few by 1 eV or more. Those starts moved HSE06's vertical levels by 0.4 eV, and formation energies in both HSE06 and r²SCAN by 0.2, apart from two sites in Si₃N₄. Where we compared them, HSE06's gaps of such cells lay from about 1.5 eV under measured ones (SiO₂ and AlN) to about 1 over (Nb₂O₅), so whether a level near an edge is in a real film's gap isn't settled.", "check_against_measurements": "In HSE06, eleven vertical levels in amorphous oxides were 0.9 eV from measured absorption, photoemission and detrapping energies (root mean square), which misses our bar of 0.6, though an absorption also has the attraction that these leave out. The error in a change was 1.2 eV, against 2.1 for predicting none. HSE06's thermodynamic levels in two silicate glasses failed against redox potentials in melts: under 80% of pairs were in order, and changes were worse than predicting none. A melt compensates each charge and these cells don't, and the errors follow the defect's charge, by about 1 eV for each unit.", "definitions": "A level is the Fermi level at which two relaxed charges are equal in energy, whatever barrier lies between them. A vertical level keeps the atoms of its first charge, and has no attraction between electron and hole. Each method's edges are its own highest filled and lowest empty levels of the same cell with nothing added. They can be tail states, and they and the film's own traps can lie on the miscoordinated atoms that a fast quench leaves. U is the level at which a charge gains an electron less that at which it loses one. It is given only at sites where every carrier is on or beside the defect, and the spin on the As changes in both steps with no bond between anions made or broken, so its mean needn't be the difference of the mean levels. A carrier counts as spread if under about half of it lies in a sphere of 15 atoms' volume. So small a cell can't hold a shallow, hydrogen-like state. A state with no unpaired electron is spin-restricted. Each method has its own state of each charge, which is the lowest that it found, except that one with a spread carrier has to be 0.7 eV lower to count, and one with a carrier trapped elsewhere 0.5 eV. Charges that weren't tried can be lower, as the film itself can trap further carriers. A bond is any contact within 0.45 Å of the covalent radii's sum that no third atom bridges at over 80°. Formation energies have the Fermi level at the method's own valence edge, and exchange atoms with black As and hcp Hf. They leave out what the glass itself gained, where undoing the defect shows a gain. If the As held all the change, its formal valence would be the charge plus 4. An atom's spin or share is that in its Voronoi cell.", "charges_tried": ["+1", "0", "−1"], "site": "6 of 6", "place_angstrom": [10.67, 1.09, 0.13], "bonds_of_the_Hf_that_was_there_in_r2scan": "O at 2.00, O at 2.03, O at 2.03, O at 2.08, O at 2.19, O at 2.27 Å", "the_host_cells_atoms_by_number_of_bonds_in_r2scan": {"Al": {"4": 12, "5": 16}, "Hf": {"5": 1, "6": 6, "7": 6, "8": 1}, "O": {"2": 1, "3": 59, "4": 10}}, "structure_before_relaxing_made_from_the_r2scan_host": {"lattice_angstrom": [[10.791, 0.1, -0.042], [0.098, 10.955, 0.252], [-0.041, 0.252, 10.757]], "positions_angstrom": {"Al1": [6.26, 1.24, 0.0], "Al2": [2.2, 8.17, 2.0], "Al3": [8.25, 2.68, 8.55], "Al4": [1.73, 4.39, 8.65], "Al5": [5.03, 7.85, 1.93], "Al6": [6.22, 3.87, 6.17], "Al7": [8.32, 8.06, 10.44], "Al8": [5.21, 2.36, 2.54], "Al9": [2.79, 6.66, 9.93], "Al10": [5.79, 10.55, 2.61], "Al11": [7.37, 8.32, 4.0], "Al12": [9.44, 3.88, 0.47], "Al13": [7.8, 1.38, 5.52], "Al14": [8.97, 5.98, 2.09], "Al15": [10.79, 7.15, 8.44], "Al16": [3.87, 10.4, 11.01], "Al17": [1.21, 5.73, 1.28], "Al18": [8.58, 11.52, 2.58], "Al19": [5.78, 8.23, 9.68], "Al20": [8.44, 5.61, 4.8], "Al21": [10.71, 4.69, 6.47], "Al22": [3.26, 4.06, 3.18], "Al23": [4.01, 8.1, 4.74], "Al24": [6.09, 8.08, 6.47], "Al25": [4.8, 5.66, 8.22], "Al26": [1.66, 9.48, 9.8], "Al27": [0.92, 7.46, 5.62], "Al28": [5.47, 5.59, 3.84], "Hf29": [10.23, 8.89, 2.64], "Hf30": [9.37, 9.44, 5.95], "Hf31": [7.17, 10.64, 8.34], "Hf32": [10.33, 0.57, 7.71], "Hf33": [10.05, 2.88, 3.55], "Hf34": [2.32, 0.38, 2.7], "Hf35": [3.43, 1.25, 8.37], "Hf36": [2.83, 5.14, 5.9], "Hf37": [5.97, 4.76, 0.58], "Hf38": [4.91, 0.54, 5.57], "Hf39": [1.71, 1.91, 5.59], "Hf40": [2.41, 3.09, 0.57], "Hf41": [7.77, 5.65, 8.47], "O42": [0.86, 5.72, 5.5], "O43": [2.72, 6.77, 0.94], "O44": [7.21, 1.45, 9.35], "O45": [5.57, 7.2, 4.8], "O46": [9.09, 5.53, 6.43], "O47": [10.81, 8.14, 6.98], "O48": [5.6, 0.9, 3.52], "O49": [2.68, 7.49, 5.71], "O50": [5.9, 4.79, 9.34], "O51": [7.29, 10.73, 6.12], "O52": [8.58, 4.13, 9.64], "O53": [1.34, 9.62, 2.91], "O54": [8.56, 1.6, 7.09], "O55": [5.67, 6.25, 2.12], "O56": [6.11, 2.66, 1.03], "O57": [10.48, 11.08, 5.95], "O58": [9.45, 4.78, 3.56], "O59": [13.15, 9.38, 0.61], "O60": [-0.23, 8.3, 4.61], "O61": [5.24, 0.49, 7.6], "O62": [3.12, 10.33, 9.27], "O63": [6.23, 6.52, 7.42], "O64": [3.43, 2.3, 2.33], "O65": [1.74, 5.21, 10.32], "O66": [4.63, 0.95, 10.21], "O67": [6.18, 8.89, 2.85], "O68": [10.48, 3.11, 5.49], "O69": [4.88, 9.38, 5.66], "O70": [2.99, 0.43, 4.6], "O71": [7.94, 4.74, 1.31], "O72": [0.72, 7.22, 2.28], "O73": [6.04, 8.93, 8.05], "O74": [3.65, 8.19, 3.02], "O75": [0.9, 1.64, 3.52], "O76": [6.84, 4.92, 4.86], "O77": [8.54, 1.55, 3.9], "O78": [2.66, 2.94, 9.29], "O79": [6.27, 2.23, 5.59], "O80": [9.27, 2.2, 1.54], "O81": [0.21, 5.32, 8.19], "O82": [8.55, 9.76, 3.69], "O83": [9.18, 7.19, 9.13], "O84": [7.08, 11.22, 1.61], "O85": [5.12, 3.91, 3.25], "O86": [10.29, 5.37, 1.04], "O87": [3.62, 1.88, 6.47], "O88": [7.38, 3.86, 7.48], "O89": [9.89, 10.69, 1.68], "O90": [5.02, 8.71, 0.38], "O91": [1.57, 3.71, 6.96], "O92": [3.66, 5.63, 4.08], "O93": [1.4, 7.78, 9.37], "O94": [8.26, 6.88, 3.54], "O95": [2.59, 3.49, 4.71], "O96": [9.1, 9.95, 7.92], "O97": [0.3, 10.55, 9.79], "O98": [7.71, 8.2, 5.74], "O99": [4.42, 7.06, 9.39], "O100": [9.05, 7.74, 1.29], "O101": [0.27, 3.23, 10.95], "O102": [1.8, 1.01, 0.75], "O103": [1.81, 4.34, 2.19], "O104": [6.94, 6.92, 10.24], "O105": [2.96, 5.63, 8.12], "O106": [7.37, 9.47, 10.03], "O107": [9.83, 1.94, 9.12], "O108": [1.49, 0.99, 7.46], "O109": [4.17, 10.64, 2.01], "O110": [4.07, 4.28, 0.65], "O111": [4.7, 4.6, 6.67], "As112": [10.67, 1.09, 0.13]}}, "gap_in_hse06_ev": 5.51, "gap_in_r2scan_ev": 4.44, "levels": [{"charges": "+1/0", "above_valence_edge_in_hse06_ev": 2.87, "below_conduction_edge_in_hse06_ev": 2.64, "above_valence_edge_in_r2scan_ev": 2.01}, {"charges": "0/−1", "above_valence_edge_in_hse06_ev": 1.82, "below_conduction_edge_in_hse06_ev": 3.69, "above_valence_edge_in_r2scan_ev": 1.01}, {"charges": "+1/−1", "above_valence_edge_in_hse06_ev": 2.34, "below_conduction_edge_in_hse06_ev": 3.17, "above_valence_edge_in_r2scan_ev": 1.51}], "vertical_levels": [{"from_charge": "+1", "to_charge": "0", "above_valence_edge_in_hse06_ev": 5.09, "below_conduction_edge_in_hse06_ev": 0.42}, {"from_charge": "0", "to_charge": "+1", "above_valence_edge_in_hse06_ev": 0.63, "below_conduction_edge_in_hse06_ev": 4.88}, {"from_charge": "0", "to_charge": "−1", "above_valence_edge_in_hse06_ev": 3.74, "below_conduction_edge_in_hse06_ev": 1.77}, {"from_charge": "−1", "to_charge": "0", "above_valence_edge_in_hse06_ev": 0.4, "below_conduction_edge_in_hse06_ev": 5.11}], "u_by_charge_in_hse06_ev": {"0": -1.05}, "states_in_hse06": [{"charge": "+1", "unpaired_electrons": 0, "lowest_of_the_charges_tried_at_fermi_levels": "below 2.34 eV", "formation_energy_in_r2scan_ev": 6.79, "correction_included_in_hse06_ev": -0.03, "bonds_of_the_added_As": "O at 1.76, O at 1.77, O at 1.78, O at 1.78, O at 1.90 Å", "unpaired_electrons_tried_in_either_method": [0], "starts": {"HSE06": 1, "r²SCAN": 7}, "largest_force_ev_per_angstrom": 0.045, "relaxed_positions_of_atoms_that_moved_over_0.15_angstrom": {"Al11": [7.57, 8.48, 3.85], "Al12": [9.31, 3.79, 0.57], "Al13": [7.95, 1.43, 5.62], "Al18": [8.6, 11.7, 2.53], "O45": [5.38, 7.12, 4.96], "O51": [7.5, 10.76, 6.24], "O54": [8.79, 1.74, 7.19], "O80": [9.0, 2.44, 1.78], "O82": [8.65, 9.89, 3.43], "O89": [10.05, 11.03, 1.49], "O97": [0.43, 10.61, 9.95], "O98": [7.68, 8.29, 5.61], "O101": [0.14, 2.9, 11.12], "O102": [1.74, 0.89, 0.65], "O107": [9.74, 1.65, 9.44], "As112": [10.85, 0.99, 0.03]}}, {"charge": "0", "unpaired_electrons": 1, "carriers": "on or beside the defect", "formation_energy_in_r2scan_ev": 8.8, "bonds_of_the_added_As": "O at 1.77, O at 1.84, O at 1.87, O at 1.89 Å", "atoms_with_most_spin": [{"atom": "As112", "spin": 0.35}, {"atom": "O107", "spin": 0.19, "from_the_added_atom_angstrom": 1.9, "bonds": "As at 1.89, Al at 1.91, Hf at 2.08 Å"}, {"atom": "O102", "spin": 0.17, "from_the_added_atom_angstrom": 1.8, "bonds": "As at 1.84, Hf at 2.13, Hf at 2.21 Å"}, {"atom": "O89", "spin": 0.1, "from_the_added_atom_angstrom": 2.4, "bonds": "Al at 1.73, Hf at 2.02 Å"}], "unpaired_electrons_tried_in_either_method": [1], "starts": {"HSE06": 1, "r²SCAN": 12}, "largest_force_ev_per_angstrom": 0.042, "relaxed_positions_of_atoms_that_moved_over_0.15_angstrom": {"Al11": [7.24, 8.22, 4.02], "Al12": [9.51, 4.06, 0.37], "Al18": [8.42, 11.21, 2.79], "O80": [9.56, 2.49, 1.44], "O89": [9.85, 10.78, 1.92], "O96": [8.96, 9.89, 7.87], "O97": [0.2, 10.16, 9.52], "O101": [0.32, 3.35, 10.59], "O102": [1.56, 1.22, 0.87], "O107": [9.75, 1.8, 9.27], "As112": [10.63, 1.56, 0.21]}}, {"charge": "−1", "unpaired_electrons": 0, "carriers": "on or beside the defect", "lowest_of_the_charges_tried_at_fermi_levels": "above 2.34 eV", "formation_energy_in_r2scan_ev": 9.81, "correction_included_in_hse06_ev": 0.32, "bonds_of_the_added_As": "O at 1.77, O at 1.89, O at 1.99 Å", "unpaired_electrons_tried_in_either_method": [0, 2], "starts": {"HSE06": 1, "r²SCAN": 27}, "largest_force_ev_per_angstrom": 0.03, "relaxed_positions_of_atoms_that_moved_over_0.15_angstrom": {"Al11": [7.26, 8.24, 4.11], "Al18": [8.57, 11.83, 2.43], "O51": [7.1, 10.72, 6.09], "O54": [8.47, 1.47, 7.13], "O80": [9.12, 2.48, 1.69], "O82": [8.55, 9.5, 3.93], "O89": [9.81, 10.75, 1.99], "O97": [0.27, 10.32, 9.52], "O98": [7.67, 8.12, 5.86], "O102": [1.75, 1.09, 0.62], "O107": [10.11, 2.1, 8.87], "As112": [10.77, 1.34, -0.07]}}]}